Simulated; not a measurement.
{"material": "amorphous C₅₅H₄₅ at 2.090 g/cm³", "nominal_atomic_percent": {"C": 55.0, "H": 45.0}, "how_its_cells_were_made": "Learned potentials (NEPs) cooled 6 melts of about 147 atoms (starting temperature 4000 K) at 8.8 to 140 K/ps, at the stated density. Of several coolings of each, the amorphous one of lowest energy was annealed by the learned potential PET-MAD. The amorphous ones were 6 from NEP89. VASP, in r²SCAN+rVV10 without spin, then relaxed each glass's atoms at 0 K. Springs hindered gas molecules from forming while it was hot. The density is an input. So fast a quench leaves far more dangling bonds than a real film has, and the composition may really crystallise or unmix.", "cells": 6, "density": {"method": "It's an input.", "g_per_cm3": 2.09}, "pressure": {"method": "The static pressure at that density, in r²SCAN+rVV10 by our DFT code.", "known_error": "It was within 1.5 GPa of VASP's in 19 films. It depends on the quench, and isn't a prediction of a deposited film's stress.", "caution": "Some of these results are doubtful; see the notes after them.", "gpa": 16.3, "notes_on_the_results": {"caution": ["At this density the quenched network is strongly compressed, so the values below aren't those of a film that is free of stress."]}}, "thermal_conductivity": {"method": "Calculated by the harmonic theory of Allen and Feldman, in r²SCAN+rVV10 without spin, by our plane-wave PAW DFT code. That relaxed each cell's atoms again at its volume, to 0.003 eV/Å, and found its force constants by perturbation theory, at 500 eV and the k-point (¼, ¼, ¼). They were interpolated to 4×4×4 wavevectors, with the long-ranged forces of the Born charges. Those forces are left out in cells 1, 2, 3, 5 and 6, and the levels there are smeared by 0.05 eV. A mode's diffusivity sums its couplings to the others by the heat flux, and we gave that sum's delta function a Gaussian's standard deviation of 2.6 meV, which is four spacings of the lower half of the modes. The modes have Bose–Einstein statistics, and the structure is frozen at every temperature. Anharmonicity, the long free paths of sound waves, any electrons' heat and a film's interfaces are left out.", "known_error": "It failed its check, and can read far too low. For 17 films of silicon nitride, silicon and carbon at room temperature, it gave a median 0.7 of the measured value, and 0.4 to 1.0 for eight in ten. It told them apart no better than one constant does. Hydrogenated silicon came out at a third of the measured value, and a bulk diamond-like carbon at under a tenth. Three carbon films read 0.8 to 1.5 at room temperature, and 0.4 to 0.9 at 100 K.", "numerical_tests": "In tests on ten networks' cells, more k-points moved the value at 300 K by 1% or less, and the Born charges' forces by up to 3%. Twice the atoms raised silicon's by 11%. VASP's force constants, with our own sum, agreed within about 1% in one cell.", "cautions": ["Some of these results are doubtful; see the notes after them."], "at_300_k_w_per_m_k": 1.28, "its_standard_error_over_the_cells": 0.03, "by_cell_at_300_k_w_per_m_k": {"1": 1.4, "2": 1.17, "3": 1.24, "4": 1.29, "5": 1.29, "6": 1.3}, "thermal_diffusivity_at_300_k_mm2_per_s": 0.651, "by_temperature_w_per_m_k": {"100 K": 0.401, "150 K": 0.674, "200 K": 0.913, "250 K": 1.11, "300 K": 1.28, "400 K": 1.54, "500 K": 1.71, "600 K": 1.84}, "notes_on_the_results": {"cautions": ["In every cell, halving or doubling the Gaussian changes the value at 100 K by 14 to 22%.", "Cell 1: Its response to a field was very uneven, or off by over 10% by the program's estimate, so it was run again without the field.", "Cell 2: Its response to a field was very uneven, or off by over 10% by the program's estimate, so it was run again without the field."]}}, "minimum_thermal_conductivity": {"method": "Cahill and Pohl's formula, for comparison, with the speeds of sound from Voigt's averages of VASP's r²SCAN+rVV10 elastic constants. For those a learned potential proposed how the ions follow a strain.", "known_error": "For 17 films, the value at 300 K was a median 0.75 of the measured one, and 0.55 to 1.5 for eight in ten. It told them apart no better than one constant does.", "longitudinal_and_transverse_speeds_km_per_s": [11.6, 6.28], "at_300_k_w_per_m_k": 2.1, "at_high_temperature_w_per_m_k": 4.3}, "thermodynamics": {"method": "Our harmonic sums over the same r²SCAN+rVV10 modes of our DFT code, at constant volume.", "known_error": "They weren't checked against measurements. They leave out anharmonicity, expansion, the glass transition and the configurational entropy.", "heat_capacity_j_per_g_k": {"100 K": 0.171, "150 K": 0.346, "200 K": 0.536, "250 K": 0.737, "300 K": 0.942, "400 K": 1.34, "500 K": 1.68, "600 K": 1.96}, "vibrational_entropy_at_300_k_j_per_k_and_mole_of_atoms": 4.21, "zero_point_energy_mev_per_atom": 240.0}, "vibrations": {"method": "Our sums over the same harmonic r²SCAN+rVV10 modes and Allen–Feldman diffusivities of our DFT code, with the cells pooled. A participation ratio is 1 where all atoms share a mode's energy equally.", "known_error": "They weren't checked against measurements. In four cells of various glasses, VASP's wavenumbers agreed within about 5 cm⁻¹ (root mean square). So small a cell describes the lowest band poorly, and overstates a localised mode's participation ratio.", "columns": ["per cent of the modes", "their mean diffusivity in mm²/s", "per cent of the conductivity at 300 K", "their mean participation ratio at Γ", "per cent of the infrared intensity at Γ, by the Born charges of cell 4"], "by_wavenumber_per_cm": {"0 to 200": [2.9, 1.454, 23.3, 0.3, 0.4], "200 to 400": [8.8, 0.828, 35.3, 0.36, 2.6], "400 to 600": [10.4, 0.611, 23.4, 0.38, 4.9], "600 to 800": [9.1, 0.476, 10.7, 0.32, 8.9], "800 to 1000": [9.8, 0.29, 4.3, 0.29, 10.9], "1000 to 1200": [11.9, 0.186, 1.9, 0.3, 6.7], "1200 to 1400": [17.3, 0.13, 1.0, 0.25, 14.9], "1400 to 1600": [12.4, 0.065, 0.2, 0.14, 16.4], "1600 to 1800": [2.3, 0.026, 0.0, 0.04, 5.7], "2800 to 3000": [0.5, 0.001, 0.0, 0.01, 0.8], "3000 to 3200": [8.5, 0.005, 0.0, 0.02, 15.1], "3200 to 3400": [5.7, 0.003, 0.0, 0.01, 10.9], "3400 to 3600": [0.3, 0.001, 0.0, 0.01, 1.8]}}, "run_times": ["r²SCAN+rVV10 relaxation, perturbation theory with a field and Allen–Feldman sums in our DFT code, 3 runs (146 to 147 atoms): 610 to 686 s each on 16 vCPUs (AMD EPYC).", "r²SCAN+rVV10 relaxation, perturbation theory and Allen–Feldman sums in our DFT code, 5 runs (146 to 147 atoms): 484 to 574 s each on 16 vCPUs (AMD EPYC)."]}